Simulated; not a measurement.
{"material": "amorphous Ta₀.₈Dy₀.₂O₁.₉₇N₀.₂₂ on 4H-SiC", "family": "amorphous insulators on GaN and silicon carbide", "design": {"channel": "4H-SiC", "host": "Ta", "guest": "Dy", "share": 0.2, "nitrogen": 0.1}, "what": "one periodic stack of amorphous Ta₀.₈Dy₀.₂O₁.₉₇N₀.₂₂ and 4H-SiC(0001), with two interfaces", "formula": "Dy6Ta24C120H24N8O69Si120", "method": "Quenched from the melt with the learned potential PET-MAD, and partly relaxed in r²SCAN (our DFT code) with the channel's inner planes held. The barriers use this stack's line-up, HSE06 edges for the channel, and dielectric-dependent PBE0 edges for the vibrating glass. The channel is two mirrored halves, whose backs are capped with hydrogen and face each other across a gap.", "check_against_measurements": {"summary": "Barriers for holes were compared with 18 photoemission values from three groups, mostly of simple oxides on GaN. A change of insulator within one group's values was 0.63 eV off, against 1.03 eV for predicting no change, but among the metal oxides alone it was hardly better than predicting no change. Barriers for electrons failed the same check (1.6 eV off, no better than no change), and oxynitrides, the interface's own dipole and the other properties are unchecked.", "properties": {"barrier for holes": {"bar": "missed, with an error in a change of 0.63 eV, where 0.5 was allowed and predicting no change gives 1.03", "least_change_taken_as_resolved": "0.65 eV"}}, "failed": {"barrier for electrons": "an error in a change of 1.63 eV, against a bar of 0.50 and 1.60 for predicting no change"}}, "known_limit": "Against 12 measured cases on GaN and SiC, ten of this method's conduction edges were within about 0.8 eV, as often high as low. MgO's was about 3 eV too low, and that of an oxide of Al and Ti 1.5 eV too high. So a change in the barrier for electrons between insulators was no better than predicting none. Where our DFT code holds a lanthanide's 4f shell in the core, it uses pslibrary's PAW files with an added f projector. That projector was set by agreement with VASP, so a repeat in VASP isn't wholly independent.", "caveats": ["The learned potential treated Dy as Y. DFT has Dy with its 4f shell in the core, so the edges leave out any 4f levels.", "By our own rule, a cell is partly crystallised if its cations' strongest Bragg peak is over half a perfect crystal's. Glassy ones have 0.15 to 0.4 of it, and some lie between.", "The hybrid's gaps of these glasses can miss those of real films by about 2 eV either way. Silica's is 9.9 eV against a measured 8.9 (Afanas'ev and Stesmans, 2000), and MgO's barriers on GaN are 2.3 eV for holes and 0.1 for electrons, against a measured 1.2 and 2.8 (Supardan and colleagues, 2019)."], "quench_ps": 13.8, "partly_crystallised": false, "strongest_bragg_peak_of_the_cations": 0.286, "barriers_ev": {"electrons": -0.158, "holes": 1.962}, "r2scan_gap_at_one_k_point_ev": 1.701, "largest_force_left_ev_angstrom": 0.699, "structure_from_learned_potential": {"lattice_angstrom": [[9.228, 5.328, 0.0], [-9.228, 5.328, 0.0], [0.0, 0.0, 46.184]], "sites_fractional": [["Si", 0.9977, 0.5, 0.5907], ["Si", 0.165, 0.8366, 0.5945], ["Si", 0.995, 0.0036, 0.5944], ["Si", 0.1627, 0.3336, 0.5921], ["Si", 0.3304, 0.6694, 0.5941], ["Si", 0.3306, 0.1704, 0.5925], ["Si", 0.4955, 0.5025, 0.5937], ["Si", 0.6605, 0.8332, 0.5942], ["Si", 0.4996, 0.0099, 0.5967], ["Si", 0.6619, 0.335, 0.5912], ["Si", 0.8305, 0.6662, 0.594], ["Si", 0.8313, 0.1688, 0.5928], ["C", 0.1651, 0.6691, 0.5799], ["C", 0.3325, 0.0032, 0.5807], ["C", 0.1627, 0.1669, 0.5792], ["C", 0.3302, 0.5026, 0.5797], ["C", 0.4964, 0.8389, 0.5813], ["C", 0.4966, 0.3374, 0.579], ["C", 0.6644, 0.6676, 0.5807], ["C", 0.8277, 0.9993, 0.58], ["C", 0.6644, 0.1683, 0.5798], ["C", 0.831, 0.5019, 0.5787], ["C", 0.9967, 0.8353, 0.5813], ["C", 0.998, 0.3338, 0.5786], ["Si", 0.167, 0.6675, 0.5389], ["Si", 0.3336, 0.0003, 0.5395], ["Si", 0.1658, 0.1663, 0.5387], ["Si", 0.3329, 0.5006, 0.5389], ["Si", 0.4994, 0.8351, 0.5398], ["Si", 0.4992, 0.3343, 0.5385], ["Si", 0.6664, 0.6668, 0.5393], ["Si", 0.8321, 0.9994, 0.5392], ["Si", 0.6657, 0.166, 0.539], ["Si", 0.8329, 0.5006, 0.5383], ["Si", 0.9993, 0.8338, 0.5396], ["Si", 0.9997, 0.3331, 0.5382], ["C", 0.1667, 0.5, 0.5253], ["C", 0.3333, 0.8333, 0.5253], ["C", 0.1667, 1.0, 0.5253], ["C", 0.3333, 0.3333, 0.5253], ["C", 0.5, 0.6667, 0.5253], ["C", 0.5, 0.1667, 0.5253], ["C", 0.6667, 0.5, 0.5253], ["C", 0.8333, 0.8333, 0.5253], ["C", 0.6667, 1.0, 0.5253], ["C", 0.8333, 0.3333, 0.5253], ["C", 0.0, 0.6667, 0.5253], ["C", 0.0, 0.1667, 0.5253], ["Si", 0.1667, 0.5, 0.4843], ["Si", 0.3333, 0.8333, 0.4843], ["Si", 0.1667, 1.0, 0.4843], ["Si", 0.3333, 0.3333, 0.4843], ["Si", 0.5, 0.6667, 0.4843], ["Si", 0.5, 0.1667, 0.4843], ["Si", 0.6667, 0.5, 0.4843], ["Si", 0.8333, 0.8333, 0.4843], ["Si", 0.6667, 1.0, 0.4843], ["Si", 0.8333, 0.3333, 0.4843], ["Si", 0.0, 0.6667, 0.4843], ["Si", 0.0, 0.1667, 0.4843], ["C", 0.1667, 0.6667, 0.4707], ["C", 0.3333, 0.0, 0.4707], ["C", 0.1667, 0.1667, 0.4707], ["C", 0.3333, 0.5, 0.4707], ["C", 0.5, 0.8333, 0.4707], ["C", 0.5, 0.3333, 0.4707], ["C", 0.6667, 0.6667, 0.4707], ["C", 0.8333, 0.0, 0.4707], ["C", 0.6667, 0.1667, 0.4707], ["C", 0.8333, 0.5, 0.4707], ["C", 0.0, 0.8333, 0.4707], ["C", 0.0, 0.3333, 0.4707], ["Si", 0.1667, 0.6667, 0.4298], ["Si", 0.3333, 0.0, 0.4298], ["Si", 0.1667, 0.1667, 0.4298], ["Si", 0.3333, 0.5, 0.4298], ["Si", 0.5, 0.8333, 0.4298], ["Si", 0.5, 0.3333, 0.4298], ["Si", 0.6667, 0.6667, 0.4298], ["Si", 0.8333, 0.0, 0.4298], ["Si", 0.6667, 0.1667, 0.4298], ["Si", 0.8333, 0.5, 0.4298], ["Si", 0.0, 0.8333, 0.4298], ["Si", 0.0, 0.3333, 0.4298], ["C", 1.0, 0.5, 0.4163], ["C", 0.1667, 0.8333, 0.4163], ["C", 0.0, 0.0, 0.4163], ["C", 0.1667, 0.3333, 0.4163], ["C", 0.3333, 0.6667, 0.4163], ["C", 0.3333, 0.1667, 0.4163], ["C", 0.5, 0.5, 0.4163], ["C", 0.6667, 0.8333, 0.4163], ["C", 0.5, 1.0, 0.4163], ["C", 0.6667, 0.3333, 0.4163], ["C", 0.8333, 0.6667, 0.4163], ["C", 0.8333, 0.1667, 0.4163], ["Si", 1.0, 0.5, 0.3753], ["Si", 0.1667, 0.8333, 0.3753], ["Si", 0.0, 0.0, 0.3753], ["Si", 0.1667, 0.3333, 0.3753], ["Si", 0.3333, 0.6667, 0.3753], ["Si", 0.3333, 0.1667, 0.3753], ["Si", 0.5, 0.5, 0.3753], ["Si", 0.6667, 0.8333, 0.3753], ["Si", 0.5, 1.0, 0.3753], ["Si", 0.6667, 0.3333, 0.3753], ["Si", 0.8333, 0.6667, 0.3753], ["Si", 0.8333, 0.1667, 0.3753], ["C", 0.1667, 0.6667, 0.3616], ["C", 0.3333, 0.0, 0.3616], ["C", 0.1667, 0.1667, 0.3616], ["C", 0.3333, 0.5, 0.3616], ["C", 0.5, 0.8333, 0.3616], ["C", 0.5, 0.3333, 0.3616], ["C", 0.6667, 0.6667, 0.3616], ["C", 0.8333, 0.0, 0.3616], ["C", 0.6667, 0.1667, 0.3616], ["C", 0.8333, 0.5, 0.3616], ["C", 0.0, 0.8333, 0.3616], ["C", 0.0, 0.3333, 0.3616], ["H", 0.1667, 0.6667, 0.3385], ["H", 0.3333, 0.0, 0.3385], ["H", 0.1667, 0.1667, 0.3385], ["H", 0.3333, 0.5, 0.3385], ["H", 0.5, 0.8333, 0.3385], ["H", 0.5, 0.3333, 0.3385], ["H", 0.6667, 0.6667, 0.3385], ["H", 0.8333, 0.0, 0.3385], ["H", 0.6667, 0.1667, 0.3385], ["H", 0.8333, 0.5, 0.3385], ["H", 0.0, 0.8333, 0.3385], ["H", 0.0, 0.3333, 0.3385], ["Si", 0.0031, 0.5007, 0.0004], ["Si", 0.1718, 0.8365, 0.9991], ["Si", 0.0077, 0.0039, 0.0014], ["Si", 0.1693, 0.336, 0.0004], ["Si", 0.3356, 0.6669, 0.0003], ["Si", 0.3394, 0.1697, 0.0007], ["Si", 0.5053, 0.5042, 0.9991], ["Si", 0.6752, 0.8408, 0.9998], ["Si", 0.5065, 0.0036, 0.9986], ["Si", 0.669, 0.3348, 0.9973], ["Si", 0.8352, 0.6702, 0.9992], ["Si", 0.8404, 0.1695, 0.9998], ["C", 0.1686, 0.6688, 0.0136], ["C", 0.3385, 0.0027, 0.0135], ["C", 0.173, 0.1709, 0.014], ["C", 0.3375, 0.5005, 0.0133], ["C", 0.505, 0.8361, 0.0132], ["C", 0.5044, 0.3372, 0.0129], ["C", 0.6692, 0.6702, 0.0134], ["C", 0.84, 0.0044, 0.0142], ["C", 0.6726, 0.1703, 0.0124], ["C", 0.8351, 0.5023, 0.0123], ["C", 0.0036, 0.8344, 0.0133], ["C", 0.0033, 0.3351, 0.0144], ["Si", 0.1668, 0.6673, 0.0543], ["Si", 0.3343, 0.0003, 0.0542], ["Si", 0.1679, 0.1676, 0.0547], ["Si", 0.3344, 0.5, 0.0543], ["Si", 0.501, 0.8341, 0.054], ["Si", 0.5009, 0.3342, 0.054], ["Si", 0.6667, 0.6671, 0.0543], ["Si", 0.834, 0.0007, 0.0547], ["Si", 0.6677, 0.1675, 0.0537], ["Si", 0.8333, 0.5002, 0.0537], ["Si", 0.0004, 0.8329, 0.0543], ["Si", 0.0002, 0.3334, 0.0547], ["C", 0.1667, 0.5, 0.068], ["C", 0.3333, 0.8333, 0.068], ["C", 0.1667, 1.0, 0.068], ["C", 0.3333, 0.3333, 0.068], ["C", 0.5, 0.6667, 0.068], ["C", 0.5, 0.1667, 0.068], ["C", 0.6667, 0.5, 0.068], ["C", 0.8333, 0.8333, 0.068], ["C", 0.6667, 1.0, 0.068], ["C", 0.8333, 0.3333, 0.068], ["C", 0.0, 0.6667, 0.068], ["C", 0.0, 0.1667, 0.068], ["Si", 0.1667, 0.5, 0.109], ["Si", 0.3333, 0.8333, 0.109], ["Si", 0.1667, 1.0, 0.109], ["Si", 0.3333, 0.3333, 0.109], ["Si", 0.5, 0.6667, 0.109], ["Si", 0.5, 0.1667, 0.109], ["Si", 0.6667, 0.5, 0.109], ["Si", 0.8333, 0.8333, 0.109], ["Si", 0.6667, 1.0, 0.109], ["Si", 0.8333, 0.3333, 0.109], ["Si", 0.0, 0.6667, 0.109], ["Si", 0.0, 0.1667, 0.109], ["C", 0.1667, 0.6667, 0.1227], ["C", 0.3333, 0.0, 0.1227], ["C", 0.1667, 0.1667, 0.1227], ["C", 0.3333, 0.5, 0.1227], ["C", 0.5, 0.8333, 0.1227], ["C", 0.5, 0.3333, 0.1227], ["C", 0.6667, 0.6667, 0.1227], ["C", 0.8333, 0.0, 0.1227], ["C", 0.6667, 0.1667, 0.1227], ["C", 0.8333, 0.5, 0.1227], ["C", 0.0, 0.8333, 0.1227], ["C", 0.0, 0.3333, 0.1227], ["Si", 0.1667, 0.6667, 0.1636], ["Si", 0.3333, 0.0, 0.1636], ["Si", 0.1667, 0.1667, 0.1636], ["Si", 0.3333, 0.5, 0.1636], ["Si", 0.5, 0.8333, 0.1636], ["Si", 0.5, 0.3333, 0.1636], ["Si", 0.6667, 0.6667, 0.1636], ["Si", 0.8333, 0.0, 0.1636], ["Si", 0.6667, 0.1667, 0.1636], ["Si", 0.8333, 0.5, 0.1636], ["Si", 0.0, 0.8333, 0.1636], ["Si", 0.0, 0.3333, 0.1636], ["C", 1.0, 0.5, 0.1771], ["C", 0.1667, 0.8333, 0.1771], ["C", 0.0, 0.0, 0.1771], ["C", 0.1667, 0.3333, 0.1771], ["C", 0.3333, 0.6667, 0.1771], ["C", 0.3333, 0.1667, 0.1771], ["C", 0.5, 0.5, 0.1771], ["C", 0.6667, 0.8333, 0.1771], ["C", 0.5, 1.0, 0.1771], ["C", 0.6667, 0.3333, 0.1771], ["C", 0.8333, 0.6667, 0.1771], ["C", 0.8333, 0.1667, 0.1771], ["Si", 1.0, 0.5, 0.2181], ["Si", 0.1667, 0.8333, 0.2181], ["Si", 0.0, 0.0, 0.2181], ["Si", 0.1667, 0.3333, 0.2181], ["Si", 0.3333, 0.6667, 0.2181], ["Si", 0.3333, 0.1667, 0.2181], ["Si", 0.5, 0.5, 0.2181], ["Si", 0.6667, 0.8333, 0.2181], ["Si", 0.5, 1.0, 0.2181], ["Si", 0.6667, 0.3333, 0.2181], ["Si", 0.8333, 0.6667, 0.2181], ["Si", 0.8333, 0.1667, 0.2181], ["C", 0.1667, 0.6667, 0.2317], ["C", 0.3333, 0.0, 0.2317], ["C", 0.1667, 0.1667, 0.2317], ["C", 0.3333, 0.5, 0.2317], ["C", 0.5, 0.8333, 0.2317], ["C", 0.5, 0.3333, 0.2317], ["C", 0.6667, 0.6667, 0.2317], ["C", 0.8333, 0.0, 0.2317], ["C", 0.6667, 0.1667, 0.2317], ["C", 0.8333, 0.5, 0.2317], ["C", 0.0, 0.8333, 0.2317], ["C", 0.0, 0.3333, 0.2317], ["H", 0.1667, 0.6667, 0.2549], ["H", 0.3333, 0.0, 0.2549], ["H", 0.1667, 0.1667, 0.2549], ["H", 0.3333, 0.5, 0.2549], ["H", 0.5, 0.8333, 0.2549], ["H", 0.5, 0.3333, 0.2549], ["H", 0.6667, 0.6667, 0.2549], ["H", 0.8333, 0.0, 0.2549], ["H", 0.6667, 0.1667, 0.2549], ["H", 0.8333, 0.5, 0.2549], ["H", 0.0, 0.8333, 0.2549], ["H", 0.0, 0.3333, 0.2549], ["Ta", 0.2741, 0.4376, 0.7181], ["O", 0.8258, 0.6419, 0.6302], ["O", 0.5015, 0.0564, 0.7617], ["O", 0.1682, 0.8338, 0.6292], ["O", 0.5203, 0.5143, 0.9624], ["Ta", 0.0001, 0.7765, 0.7293], ["O", 0.2367, 0.4307, 0.859], ["O", 0.3261, 0.6587, 0.9659], ["O", 0.59, 0.2307, 0.8114], ["Ta", 0.3073, 0.321, 0.6547], ["O", 0.0589, 0.0982, 0.8649], ["O", 0.2713, 0.7489, 0.8365], ["O", 0.839, 0.3773, 0.7889], ["O", 0.5037, 0.6857, 0.9197], ["Ta", 0.9122, 0.4044, 0.7093], ["O", 0.032, 0.9675, 0.9133], ["O", 0.9459, 0.7023, 0.887], ["O", 0.137, 0.4736, 0.8086], ["O", 0.1368, 0.9052, 0.7548], ["O", 0.2798, 0.9455, 0.9078], ["O", 0.1317, 0.8401, 0.6978], ["O", 0.9436, 0.578, 0.7324], ["N", 0.6585, 0.3356, 0.6281], ["Ta", 0.4944, 0.683, 0.6581], ["O", 0.6373, 0.3027, 0.8846], ["O", 0.8628, 0.1684, 0.9638], ["O", 0.9643, 0.1855, 0.9157], ["O", 0.9889, 0.4927, 0.6264], ["Ta", 0.9644, 0.1528, 0.6571], ["Ta", 0.6767, 0.6891, 0.9391], ["Ta", 0.5385, 0.2548, 0.848], ["Ta", 0.1905, 0.01, 0.9403], ["O", 0.507, 0.0012, 0.9637], ["Ta", 0.7704, 0.8618, 0.7083], ["O", 0.1971, 0.4742, 0.9142], ["Ta", 0.9647, 0.8864, 0.8759], ["O", 0.4233, 0.582, 0.7386], ["O", 0.7726, 0.2676, 0.7362], ["Dy", 0.5887, 0.5738, 0.7634], ["N", 0.352, 0.4952, 0.6786], ["Dy", 0.3661, 0.8246, 0.9377], ["O", 0.8453, 0.1771, 0.6278], ["Dy", 0.2858, 0.8551, 0.7805], ["O", 0.7856, 0.8427, 0.9108], ["O", 0.158, 0.3232, 0.6278], ["Dy", 0.5086, 0.3353, 0.9308], ["O", 0.4297, 0.2657, 0.6778], ["Ta", 0.6501, 0.25, 0.7685], ["N", 0.4389, 0.7956, 0.6826], ["Ta", 0.4761, 0.9104, 0.7164], ["Ta", 0.3684, 0.5803, 0.8911], ["O", 0.2737, 0.2771, 0.7332], ["N", 0.147, 0.1931, 0.6774], ["O", 0.3549, 0.2385, 0.8465], ["O", 0.1306, 0.9005, 0.8549], ["Ta", 0.8832, 0.0106, 0.9392], ["Ta", 0.835, 0.4852, 0.6485], ["O", 0.6527, 0.3305, 0.9626], ["Ta", 0.3324, 0.6089, 0.8204], ["O", 0.1562, 0.3372, 0.9649], ["O", 0.1014, 0.4429, 0.7248], ["Dy", 0.2355, 0.0898, 0.7077], ["Ta", 0.0331, 0.3626, 0.9381], ["O", 0.3985, 0.7331, 0.7903], ["O", 0.6564, 0.7106, 0.6828], ["O", 0.9853, 0.567, 0.6787], ["O", 0.4587, 0.0588, 0.6965], ["O", 0.8185, 0.6758, 0.9639], ["N", 0.183, 0.8564, 0.962], ["O", 0.2802, 0.193, 0.9095], ["O", 0.4296, 0.4402, 0.8923], ["N", 0.7288, 0.3402, 0.6812], ["O", 0.792, 0.8023, 0.8537], ["N", 0.7064, 0.8582, 0.9624], ["O", 0.9761, 0.9448, 0.7137], ["O", 0.339, 0.1908, 0.6275], ["O", 0.4512, 0.0458, 0.8559], ["O", 0.4569, 0.5305, 0.8083], ["O", 0.509, 0.0413, 0.6323], ["O", 0.4765, 0.5046, 0.6294], ["Ta", 0.556, 0.2048, 0.6611], ["O", 0.7309, 0.6946, 0.7994], ["O", 0.3323, 0.6694, 0.63], ["Ta", 0.827, 0.4981, 0.8891], ["O", 0.9024, 0.4857, 0.8501], ["O", 0.6446, 0.4766, 0.8454], ["O", 0.4851, 0.6788, 0.8529], ["O", 0.3131, 0.7978, 0.7368], ["Dy", 0.2052, 0.7348, 0.6639], ["Ta", 0.2384, 0.2614, 0.8745], ["O", 0.0566, 0.6867, 0.7957], ["O", 0.6356, 0.8106, 0.6292], ["O", 0.9872, 0.0224, 0.6291], ["Ta", 0.9822, 0.5105, 0.8123], ["O", 0.3371, 0.1707, 0.9641], ["O", 0.9204, 0.4335, 0.9116], ["O", 0.7008, 0.5431, 0.9136], ["O", 0.9546, 0.2971, 0.6808], ["N", 0.0279, 0.016, 0.9643], ["O", 0.3237, 0.7436, 0.8902], ["Ta", 0.2862, 0.8777, 0.8683], ["O", 0.7844, 0.719, 0.7352], ["Ta", 0.6372, 0.6397, 0.8338], ["O", 0.583, 0.3691, 0.7582], ["O", 0.8161, 0.0032, 0.6788], ["O", 0.0027, 0.481, 0.9652], ["O", 0.6527, 0.9138, 0.73]]}, "structure_after_r2scan": {"lattice_angstrom": [[9.228, 5.328, 0.0], [-9.228, 5.328, 0.0], [0.0, 0.0, 46.184]], "sites_fractional": [["Si", 0.9989, 0.4986, 0.592], ["Si", 0.1659, 0.8336, 0.5946], ["Si", 0.9945, 0.0006, 0.5946], ["Si", 0.1633, 0.3296, 0.5924], ["Si", 0.3306, 0.6633, 0.5928], ["Si", 0.3296, 0.1652, 0.5916], ["Si", 0.4947, 0.4959, 0.5924], ["Si", 0.6599, 0.8283, 0.594], ["Si", 0.4994, 0.0045, 0.596], ["Si", 0.662, 0.3297, 0.5923], ["Si", 0.8295, 0.6627, 0.5942], ["Si", 0.8299, 0.1642, 0.5929], ["C", 0.1651, 0.6656, 0.58], ["C", 0.3321, 0.9991, 0.5803], ["C", 0.1618, 0.1636, 0.5791], ["C", 0.3296, 0.4973, 0.5792], ["C", 0.4963, 0.8344, 0.581], ["C", 0.4977, 0.3324, 0.5789], ["C", 0.664, 0.6635, 0.5804], ["C", 0.8271, 0.9958, 0.5801], ["C", 0.6645, 0.1648, 0.5798], ["C", 0.8314, 0.4984, 0.5796], ["C", 0.9966, 0.8324, 0.5818], ["C", 0.998, 0.3317, 0.5797], ["Si", 0.1666, 0.6666, 0.5389], ["Si", 0.3334, 0.9994, 0.5393], ["Si", 0.1654, 0.1657, 0.5387], ["Si", 0.3325, 0.4993, 0.5385], ["Si", 0.4994, 0.8344, 0.5395], ["Si", 0.4999, 0.3335, 0.5384], ["Si", 0.6666, 0.6662, 0.5391], ["Si", 0.8319, 0.9988, 0.5392], ["Si", 0.6658, 0.1657, 0.539], ["Si", 0.8329, 0.4998, 0.5387], ["Si", 0.9992, 0.8333, 0.5398], ["Si", 0.9998, 0.333, 0.5387], ["C", 0.1667, 0.5, 0.5253], ["C", 0.3333, 0.8333, 0.5253], ["C", 0.1667, 1.0, 0.5253], ["C", 0.3333, 0.3333, 0.5253], ["C", 0.5, 0.6667, 0.5253], ["C", 0.5, 0.1667, 0.5253], ["C", 0.6667, 0.5, 0.5253], ["C", 0.8333, 0.8333, 0.5253], ["C", 0.6667, 1.0, 0.5253], ["C", 0.8333, 0.3333, 0.5253], ["C", 0.0, 0.6667, 0.5253], ["C", 0.0, 0.1667, 0.5253], ["Si", 0.1667, 0.5, 0.4843], ["Si", 0.3333, 0.8333, 0.4843], ["Si", 0.1667, 1.0, 0.4843], ["Si", 0.3333, 0.3333, 0.4843], ["Si", 0.5, 0.6667, 0.4843], ["Si", 0.5, 0.1667, 0.4843], ["Si", 0.6667, 0.5, 0.4843], ["Si", 0.8333, 0.8333, 0.4843], ["Si", 0.6667, 1.0, 0.4843], ["Si", 0.8333, 0.3333, 0.4843], ["Si", 0.0, 0.6667, 0.4843], ["Si", 0.0, 0.1667, 0.4843], ["C", 0.1667, 0.6667, 0.4707], ["C", 0.3333, 0.0, 0.4707], ["C", 0.1667, 0.1667, 0.4707], ["C", 0.3333, 0.5, 0.4707], ["C", 0.5, 0.8333, 0.4707], ["C", 0.5, 0.3333, 0.4707], ["C", 0.6667, 0.6667, 0.4707], ["C", 0.8333, 0.0, 0.4707], ["C", 0.6667, 0.1667, 0.4707], ["C", 0.8333, 0.5, 0.4707], ["C", 0.0, 0.8333, 0.4707], ["C", 0.0, 0.3333, 0.4707], ["Si", 0.1667, 0.6667, 0.4298], ["Si", 0.3333, 0.0, 0.4298], ["Si", 0.1667, 0.1667, 0.4298], ["Si", 0.3333, 0.5, 0.4298], ["Si", 0.5, 0.8333, 0.4298], ["Si", 0.5, 0.3333, 0.4298], ["Si", 0.6667, 0.6667, 0.4298], ["Si", 0.8333, 0.0, 0.4298], ["Si", 0.6667, 0.1667, 0.4298], ["Si", 0.8333, 0.5, 0.4298], ["Si", 0.0, 0.8333, 0.4298], ["Si", 0.0, 0.3333, 0.4298], ["C", 1.0, 0.5, 0.4163], ["C", 0.1667, 0.8333, 0.4163], ["C", 0.0, 0.0, 0.4163], ["C", 0.1667, 0.3333, 0.4163], ["C", 0.3333, 0.6667, 0.4163], ["C", 0.3333, 0.1667, 0.4163], ["C", 0.5, 0.5, 0.4163], ["C", 0.6667, 0.8333, 0.4163], ["C", 0.5, 1.0, 0.4163], ["C", 0.6667, 0.3333, 0.4163], ["C", 0.8333, 0.6667, 0.4163], ["C", 0.8333, 0.1667, 0.4163], ["Si", 1.0, 0.5, 0.3753], ["Si", 0.1667, 0.8333, 0.3753], ["Si", 0.0, 0.0, 0.3753], ["Si", 0.1667, 0.3333, 0.3753], ["Si", 0.3333, 0.6667, 0.3753], ["Si", 0.3333, 0.1667, 0.3753], ["Si", 0.5, 0.5, 0.3753], ["Si", 0.6667, 0.8333, 0.3753], ["Si", 0.5, 1.0, 0.3753], ["Si", 0.6667, 0.3333, 0.3753], ["Si", 0.8333, 0.6667, 0.3753], ["Si", 0.8333, 0.1667, 0.3753], ["C", 0.1667, 0.6667, 0.3616], ["C", 0.3333, 0.0, 0.3616], ["C", 0.1667, 0.1667, 0.3616], ["C", 0.3333, 0.5, 0.3616], ["C", 0.5, 0.8333, 0.3616], ["C", 0.5, 0.3333, 0.3616], ["C", 0.6667, 0.6667, 0.3616], ["C", 0.8333, 0.0, 0.3616], ["C", 0.6667, 0.1667, 0.3616], ["C", 0.8333, 0.5, 0.3616], ["C", 0.0, 0.8333, 0.3616], ["C", 0.0, 0.3333, 0.3616], ["H", 0.1667, 0.6667, 0.3385], ["H", 0.3333, 0.0, 0.3385], ["H", 0.1667, 0.1667, 0.3385], ["H", 0.3333, 0.5, 0.3385], ["H", 0.5, 0.8333, 0.3385], ["H", 0.5, 0.3333, 0.3385], ["H", 0.6667, 0.6667, 0.3385], ["H", 0.8333, 0.0, 0.3385], ["H", 0.6667, 0.1667, 0.3385], ["H", 0.8333, 0.5, 0.3385], ["H", 0.0, 0.8333, 0.3385], ["H", 0.0, 0.3333, 0.3385], ["Si", 0.0007, 0.4995, 0.001], ["Si", 0.1705, 0.8344, 1.0], ["Si", 0.0058, 0.0025, 0.002], ["Si", 0.1693, 0.3375, 0.0005], ["Si", 0.3355, 0.666, 0.001], ["Si", 0.3359, 0.167, 0.0014], ["Si", 0.504, 0.5029, 1.0], ["Si", 0.6743, 0.8395, 0.9995], ["Si", 0.504, 0.0017, 0.9984], ["Si", 0.6665, 0.3328, 0.9976], ["Si", 0.8335, 0.6679, 0.9992], ["Si", 0.8394, 0.1683, 0.9985], ["C", 0.1674, 0.6668, 0.0139], ["C", 0.3373, 0.0015, 0.0138], ["C", 0.1709, 0.1708, 0.014], ["C", 0.337, 0.4999, 0.0138], ["C", 0.5046, 0.8357, 0.0131], ["C", 0.5021, 0.335, 0.0131], ["C", 0.6687, 0.6695, 0.0135], ["C", 0.8387, 0.0041, 0.0138], ["C", 0.6719, 0.1684, 0.0118], ["C", 0.8333, 0.5007, 0.0125], ["C", 0.0018, 0.8327, 0.0134], ["C", 0.0015, 0.3334, 0.0139], ["Si", 0.1664, 0.6668, 0.0545], ["Si", 0.3343, 0.0001, 0.0544], ["Si", 0.1675, 0.1677, 0.0548], ["Si", 0.3341, 0.4996, 0.0546], ["Si", 0.5012, 0.834, 0.0541], ["Si", 0.5004, 0.3336, 0.0542], ["Si", 0.6667, 0.6672, 0.0543], ["Si", 0.8337, 0.0008, 0.0546], ["Si", 0.6679, 0.167, 0.0535], ["Si", 0.8328, 0.4999, 0.0539], ["Si", 1.0, 0.8325, 0.0544], ["Si", 0.9997, 0.3327, 0.0546], ["C", 0.1667, 0.5, 0.068], ["C", 0.3333, 0.8333, 0.068], ["C", 0.1667, 1.0, 0.068], ["C", 0.3333, 0.3333, 0.068], ["C", 0.5, 0.6667, 0.068], ["C", 0.5, 0.1667, 0.068], ["C", 0.6667, 0.5, 0.068], ["C", 0.8333, 0.8333, 0.068], ["C", 0.6667, 1.0, 0.068], ["C", 0.8333, 0.3333, 0.068], ["C", 0.0, 0.6667, 0.068], ["C", 0.0, 0.1667, 0.068], ["Si", 0.1667, 0.5, 0.109], ["Si", 0.3333, 0.8333, 0.109], ["Si", 0.1667, 1.0, 0.109], ["Si", 0.3333, 0.3333, 0.109], ["Si", 0.5, 0.6667, 0.109], ["Si", 0.5, 0.1667, 0.109], ["Si", 0.6667, 0.5, 0.109], ["Si", 0.8333, 0.8333, 0.109], ["Si", 0.6667, 1.0, 0.109], ["Si", 0.8333, 0.3333, 0.109], ["Si", 0.0, 0.6667, 0.109], ["Si", 0.0, 0.1667, 0.109], ["C", 0.1667, 0.6667, 0.1227], ["C", 0.3333, 0.0, 0.1227], ["C", 0.1667, 0.1667, 0.1227], ["C", 0.3333, 0.5, 0.1227], ["C", 0.5, 0.8333, 0.1227], ["C", 0.5, 0.3333, 0.1227], ["C", 0.6667, 0.6667, 0.1227], ["C", 0.8333, 0.0, 0.1227], ["C", 0.6667, 0.1667, 0.1227], ["C", 0.8333, 0.5, 0.1227], ["C", 0.0, 0.8333, 0.1227], ["C", 0.0, 0.3333, 0.1227], ["Si", 0.1667, 0.6667, 0.1636], ["Si", 0.3333, 0.0, 0.1636], ["Si", 0.1667, 0.1667, 0.1636], ["Si", 0.3333, 0.5, 0.1636], ["Si", 0.5, 0.8333, 0.1636], ["Si", 0.5, 0.3333, 0.1636], ["Si", 0.6667, 0.6667, 0.1636], ["Si", 0.8333, 0.0, 0.1636], ["Si", 0.6667, 0.1667, 0.1636], ["Si", 0.8333, 0.5, 0.1636], ["Si", 0.0, 0.8333, 0.1636], ["Si", 0.0, 0.3333, 0.1636], ["C", 1.0, 0.5, 0.1771], ["C", 0.1667, 0.8333, 0.1771], ["C", 0.0, 0.0, 0.1771], ["C", 0.1667, 0.3333, 0.1771], ["C", 0.3333, 0.6667, 0.1771], ["C", 0.3333, 0.1667, 0.1771], ["C", 0.5, 0.5, 0.1771], ["C", 0.6667, 0.8333, 0.1771], ["C", 0.5, 1.0, 0.1771], ["C", 0.6667, 0.3333, 0.1771], ["C", 0.8333, 0.6667, 0.1771], ["C", 0.8333, 0.1667, 0.1771], ["Si", 1.0, 0.5, 0.2181], ["Si", 0.1667, 0.8333, 0.2181], ["Si", 0.0, 0.0, 0.2181], ["Si", 0.1667, 0.3333, 0.2181], ["Si", 0.3333, 0.6667, 0.2181], ["Si", 0.3333, 0.1667, 0.2181], ["Si", 0.5, 0.5, 0.2181], ["Si", 0.6667, 0.8333, 0.2181], ["Si", 0.5, 1.0, 0.2181], ["Si", 0.6667, 0.3333, 0.2181], ["Si", 0.8333, 0.6667, 0.2181], ["Si", 0.8333, 0.1667, 0.2181], ["C", 0.1667, 0.6667, 0.2317], ["C", 0.3333, 0.0, 0.2317], ["C", 0.1667, 0.1667, 0.2317], ["C", 0.3333, 0.5, 0.2317], ["C", 0.5, 0.8333, 0.2317], ["C", 0.5, 0.3333, 0.2317], ["C", 0.6667, 0.6667, 0.2317], ["C", 0.8333, 0.0, 0.2317], ["C", 0.6667, 0.1667, 0.2317], ["C", 0.8333, 0.5, 0.2317], ["C", 0.0, 0.8333, 0.2317], ["C", 0.0, 0.3333, 0.2317], ["H", 0.1667, 0.6667, 0.2549], ["H", 0.3333, 0.0, 0.2549], ["H", 0.1667, 0.1667, 0.2549], ["H", 0.3333, 0.5, 0.2549], ["H", 0.5, 0.8333, 0.2549], ["H", 0.5, 0.3333, 0.2549], ["H", 0.6667, 0.6667, 0.2549], ["H", 0.8333, 0.0, 0.2549], ["H", 0.6667, 0.1667, 0.2549], ["H", 0.8333, 0.5, 0.2549], ["H", 0.0, 0.8333, 0.2549], ["H", 0.0, 0.3333, 0.2549], ["Ta", 0.2692, 0.4042, 0.7176], ["O", 0.821, 0.6369, 0.6303], ["O", 0.5006, 0.0772, 0.7695], ["O", 0.1723, 0.8282, 0.6293], ["O", 0.5182, 0.5124, 0.9636], ["Ta", 0.0162, 0.741, 0.7208], ["O", 0.2162, 0.4092, 0.864], ["O", 0.3294, 0.6565, 0.9667], ["O", 0.5792, 0.2474, 0.8151], ["Ta", 0.303, 0.2989, 0.6544], ["O", 0.0339, 0.0698, 0.8663], ["O", 0.2015, 0.6602, 0.8477], ["O", 0.8419, 0.3846, 0.7938], ["O", 0.4984, 0.6679, 0.9195], ["Ta", 0.9045, 0.3899, 0.7112], ["O", 0.0177, 0.9498, 0.9144], ["O", 0.9187, 0.68, 0.8909], ["O", 0.1289, 0.4559, 0.808], ["O", 0.1273, 0.8838, 0.7477], ["O", 0.2312, 0.8897, 0.9074], ["O", 0.1889, 0.8324, 0.6966], ["O", 0.9689, 0.5594, 0.7367], ["N", 0.6624, 0.3261, 0.6296], ["Ta", 0.4901, 0.6547, 0.6553], ["O", 0.6107, 0.2791, 0.8865], ["O", 0.8654, 0.1671, 0.9614], ["O", 0.0226, 0.2079, 0.9148], ["O", 0.9961, 0.5014, 0.6288], ["Ta", 0.96, 0.1492, 0.6574], ["Ta", 0.6699, 0.6777, 0.939], ["Ta", 0.503, 0.2334, 0.8513], ["Ta", 0.1778, 0.996, 0.941], ["O", 0.5008, 0.9958, 0.9634], ["Ta", 0.7829, 0.8281, 0.7019], ["O", 0.184, 0.5336, 0.9158], ["Ta", 0.9422, 0.8625, 0.8765], ["O", 0.4078, 0.5508, 0.7396], ["O", 0.7753, 0.2658, 0.7396], ["Dy", 0.6087, 0.5922, 0.7608], ["N", 0.3735, 0.47, 0.6796], ["Dy", 0.3592, 0.8157, 0.938], ["O", 0.8388, 0.1688, 0.6281], ["Dy", 0.2895, 0.8721, 0.7782], ["O", 0.7756, 0.8376, 0.9099], ["O", 0.1612, 0.3186, 0.6286], ["Dy", 0.4938, 0.321, 0.9326], ["O", 0.4121, 0.2108, 0.6776], ["Ta", 0.6551, 0.2652, 0.7731], ["N", 0.4221, 0.7499, 0.6814], ["Ta", 0.4982, 0.8733, 0.7135], ["Ta", 0.3504, 0.5738, 0.8923], ["O", 0.2648, 0.2443, 0.7342], ["N", 0.1432, 0.1882, 0.6791], ["O", 0.3294, 0.2359, 0.8526], ["O", 0.0973, 0.8591, 0.8553], ["Ta", 0.8822, 0.006, 0.9387], ["Ta", 0.8294, 0.4816, 0.6494], ["O", 0.647, 0.3262, 0.9631], ["Ta", 0.316, 0.5917, 0.8222], ["O", 0.1589, 0.346, 0.9647], ["O", 0.0962, 0.4098, 0.7222], ["Dy", 0.2214, 0.0634, 0.7068], ["Ta", 0.0394, 0.3765, 0.9379], ["O", 0.3797, 0.7543, 0.8011], ["O", 0.6659, 0.6853, 0.6768], ["O", 0.9681, 0.5826, 0.6829], ["O", 0.5435, 0.049, 0.6946], ["O", 0.8149, 0.6696, 0.9637], ["N", 0.1805, 0.8491, 0.9628], ["O", 0.2828, 0.1509, 0.9088], ["O", 0.3558, 0.4052, 0.9063], ["N", 0.7297, 0.342, 0.6832], ["O", 0.774, 0.7878, 0.8529], ["N", 0.711, 0.8584, 0.9619], ["O", 0.9851, 0.8914, 0.6981], ["O", 0.3333, 0.1783, 0.6265], ["O", 0.4096, 0.0211, 0.8535], ["O", 0.4548, 0.5421, 0.8054], ["O", 0.5101, 0.03, 0.6318], ["O", 0.4744, 0.4888, 0.6282], ["Ta", 0.5637, 0.1831, 0.6626], ["O", 0.7324, 0.6609, 0.8002], ["O", 0.3317, 0.6502, 0.6288], ["Ta", 0.8043, 0.4755, 0.8897], ["O", 0.8867, 0.4774, 0.8523], ["O", 0.6173, 0.4643, 0.8512], ["O", 0.4656, 0.6441, 0.8545], ["O", 0.3542, 0.81, 0.74], ["Dy", 0.1939, 0.7013, 0.6605], ["Ta", 0.1981, 0.236, 0.8825], ["O", 0.0716, 0.6953, 0.7988], ["O", 0.6335, 0.8006, 0.629], ["O", 0.9861, 0.0202, 0.6295], ["Ta", 0.9943, 0.5209, 0.8164], ["O", 0.325, 0.1606, 0.9649], ["O", 0.8909, 0.4006, 0.9123], ["O", 0.6738, 0.5262, 0.9136], ["O", 0.9523, 0.3016, 0.6779], ["N", 0.0231, 0.0106, 0.9645], ["O", 0.3779, 0.7794, 0.8896], ["Ta", 0.2613, 0.8459, 0.8696], ["O", 0.8061, 0.6988, 0.73], ["Ta", 0.6251, 0.6218, 0.8333], ["O", 0.5967, 0.3865, 0.7595], ["O", 0.8196, 0.9999, 0.6809], ["O", 0.9974, 0.4803, 0.9655], ["O", 0.6564, 0.8503, 0.729]]}, "definitions": "The barrier for holes is the channel's valence edge less the insulator's, and that for electrons is the insulator's conduction edge less the channel's. By our own rule, the glass's valence edge passes over one filled level for every 20 anions, which in oxides usually puts it 0.2 to 0.7 eV under the highest, and with nitrogen can put it further. Its conduction edge passes over up to as many empty levels that are spread over fewer than ten atoms.", "run_times": ["r²SCAN and HSE06 on the channel's crystal in our DFT code (8 atoms): 8 s on 16 vCPUs (Intel Xeon).", "melt, quench and vibrations of the glass with PET-MAD, 6 runs (99 atoms): 1,376 to 2,006 s each on 4 vCPUs (AMD EPYC).", "r²SCAN relaxation of the glass in our DFT code, 6 runs (99 atoms): 185 to 943 s each on 16 vCPUs (Intel Xeon).", "levels of the glass in our DFT code, once with HSE06 and twice with dielectric-dependent PBE0, 6 runs (99 atoms): 320 to 649 s each on 16 vCPUs (Intel Xeon).", "melt and quench of the insulator on the channel with PET-MAD, 10 runs (275 atoms): 1,006 to 1,798 s each on 16 vCPUs (AMD EPYC).", "r²SCAN relaxation of the stack in our DFT code, 10 runs (371 atoms): 267 to 948 s each on 16 vCPUs (AMD EPYC, Intel Xeon)."]}